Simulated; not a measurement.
{"formula": "Ca2NiTiO6", "space_group": "R-3", "property": "dielectric response", "method": {"name": "r²SCAN+U (U = 2.4 eV on Ni and 1.4 eV on Ti) perturbation theory, at 0 K", "program": "dft", "known_error": "In our tests against measurements, in r²SCAN without a U, electronic permittivities over 5, in transition metals' compounds, were typically 16% too high (12 crystals), and static ones over 40 were from 6 to 130% too high, the largest worst (8, mostly measured at room temperature)."}, "notes": ["In our tests on crystals that have gaps under 1.5 eV and no Pb or Bi, the electronic permittivity was up to 40% off.", "The indices and the reflectance, at normal incidence, hold well below the gap and above the vibrations, and the polarisability is by Clausius and Mossotti's relation. A single permittivity is a mean over directions, and the single index and the reflectance follow from the mean electronic permittivity. The principal indices are listed lowest first, and the birefringence is their spread.", "Tensors have x along a and y in the plane of a and b, and a Born tensor is that of the atom at its site's listed position, with a row for each direction of the field.", "The listed frequencies are harmonic, at Γ and transverse, with each degenerate set given once. Stability away from Γ wasn't calculated.", "The remaining notes are on the crystal's structure and ground state.", "In a compound of low-spin Fe, Co or Ni without moments, the gap in r²SCAN+U can be too wide as well as too narrow."], "caution": "Some of these results are doubtful; see the notes after them.", "values": {"static_permittivity": 49.1, "electronic_permittivity": 9.22, "ionic_permittivity": 39.9, "refractive_index": 3.04, "principal_refractive_indices": [3.031, 3.039, 3.039], "birefringence": 0.008, "reflectance_below_the_gap": 0.255, "electronic_polarisability_Å3_per_formula_unit": 18.4, "static_permittivity_tensor": [[47.5, 0, 0], [0, 47.5, 0], [0, 0, 52.4]], "electronic_permittivity_tensor": [[9.24, 0, 0], [0, 9.24, 0], [0, 0, 9.19]], "born_charges_e": [{"site": "Ca", "mean": 2.45, "tensor": [[2.51, 0.06, 0], [-0.06, 2.51, 0], [0, 0, 2.34]]}, {"site": "Ni", "mean": 4.09, "tensor": [[4.17, 0.78, 0], [-0.78, 4.17, 0], [0, 0, 3.93]]}, {"site": "Ti", "mean": 8.38, "tensor": [[8.6, -1.89, 0], [1.89, 8.6, 0], [0, 0, 7.93]]}, {"site": "O", "mean": -2.9, "tensor": [[-3.65, -0.92, 1.57], [-1.25, -2.28, 0.86], [1.79, 0.79, -2.76]]}], "infrared_active_frequencies_cm-1": [137, 203, 253, 296, 317, 387, 421, 448, 546, 580], "permittivity_that_each_adds": [8.56, 10.9, 7.9, 4.47, 4.41, 0.01, 0.0, 0.47, 1.35, 1.84], "other_optical_frequencies_cm-1": [59, 164, 252, 273, 408, 454, 627, 792], "highest_polar_longitudinal_frequency_cm-1": 739}, "structure": {"cell": {"a": 5.331, "c": 12.808}, "sites": [["Ca", "6c", 0, 0, 0.2479], ["Ni", "3a", 0, 0, 0], ["Ti", "3b", 0, 0, 0.5], ["O", "18f", 0.008, 0.442, 0.7489]], "relaxed_in": "r²SCAN+U (U = 2.4 eV on Ni and 1.4 eV on Ti)", "starting_structure": "a calculated one from the Alexandria database"}, "ground_state": {"method": "r²SCAN+U", "program": "dft", "energy_above_hull_meV_per_atom": 52, "magnetic_order": "none"}, "notes_on_the_results": {"notes": ["The k-mesh may be coarse for the vibrations. It wasn't refined further, since a small error in their forces would change the static permittivity by under 4%.", "The least direct gap is only 1.09 eV in r²SCAN+U, whose gaps are usually too narrow, so the electronic permittivity and the figures that grow with it may be too large. In our tests r²SCAN's ε∞ was 7% above measurement in GaAs, but 29% in Cu₂O, whose band edge has d states.", "Of the 39.9 that the ions add to the mean permittivity, 10.9 comes from the vibration at 203 cm⁻¹ (kinetic energy 60% O and 34% Ca), 8.56 from that at 137 cm⁻¹ (66% Ca and 29% O) and 7.90 from that at 253 cm⁻¹ (59% Ti, 23% Ca and 12% O). The polar vibrations' mean frequency, weighted by what each adds and taken over inverse squares, is 205 cm⁻¹.", "The lowest optical vibration's kinetic energy is 90% O, and the highest one's 100% O.", "The structure's symmetry forbids piezoelectricity."]}, "run_times": {"this_property": ["r²SCAN+U DFPT Γ-point phonons, permittivity and Born charges with their ground state (10 atoms, 6×6×6 k-mesh, further k-points of its own for the field's response): 29 s on 16 vCPUs (Intel Xeon)."]}}